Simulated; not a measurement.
{"formula": "Na3BeAlSi2O8", "space_group": "P2_12_12", "property": "refractive index and optical absorption", "method": {"name": "r²SCAN by independent particles, moved to HSE06's gap, without excitons, local fields, phonons or spin–orbit coupling", "program": "dft", "known_error": "In our tests on 54 crystals with direct gaps over 1.2 eV, it missed the refractive index measured below the gap by 3% on average, while Abbe numbers were about a quarter too high, and absorption near the edge was often only half the measured."}, "notes": ["The onsets share the error of HSE06's gap. In our tests on 19 crystals other than halides to which it gave over 6 eV, HSE06 missed the measured gap, mostly an edge of absorption, by 0.65 eV on average, and was usually too narrow.", "The remaining notes are on the crystal's structure and ground state.", "The gap in r²SCAN is typically 20 to 30% too narrow, by our tests."], "structure": {"cell": {"a": 6.843, "b": 7.173, "c": 7.282}, "sites": [["Na", "2a", 0, 0, 0.0332], ["Na", "4c", 0.2488, 0.213, 0.6765], ["Be", "2a", 0, 0, 0.4319], ["Al", "2b", 0, 0.5, 0.9648], ["Si", "4c", 0.2359, 0.8025, 0.7402], ["O", "4c", 0.0438, 0.6975, 0.8291], ["O", "4c", 0.0822, 0.1638, 0.2928], ["O", "4c", 0.174, 0.914, 0.5573], ["O", "4c", 0.2036, 0.4607, 0.1048]], "relaxed_in": "r²SCAN", "starting_structure": "a calculated one from the Materials Project"}, "values": {"refractive_index_at_long_wavelengths": 1.53, "electronic_permittivity": 2.33, "refractive_index_at_589_nm": 1.54, "birefringence_at_long_wavelengths": 0.002, "birefringence_at_589_nm": 0.003, "abbe_number": 74, "onset_of_direct_absorption_at_1_per_μm_eV": 7.2, "onset_above_band_gap_eV": 0.98, "onset_of_direct_absorption_at_10_per_μm_eV": 7.83, "direct_absorption_at_589_nm_per_μm": 0, "efficiency_of_an_ideal_solar_cell_0.5_μm_thick_by_direct_absorption_percent": 0.0}, "ground_state": {"method": "r²SCAN", "program": "dft", "energy_above_hull_meV_per_atom": 0, "magnetic_order": "none"}, "notes_on_the_results": {"notes": ["Every transition is moved up by 1.14 eV, which makes the least direct gap 6.22 eV, as in HSE06. That is also its band gap.", "The transition across r²SCAN's least direct gap, at Γ, is weak: its Kane energy 2|p|²/m is 0.01 eV, as a mean over polarisations (0.03 along a, 0.00 along b and 0.00 along c). The first transition at that point whose mean Kane energy is 1 eV or more lies 1.24 eV higher.", "Direct absorption that is under 1 per μm, but can still matter in a thick piece, begins at the least direct gap of 6.22 eV.", "Some polarisation reaches 1 per μm at 7.12 eV, and at 7.32 eV all of them do, a spread of 0.19 eV. By axis, it is first reached at 7.20 eV along a, 7.32 eV along b and 7.12 eV along c.", "Up to 13 eV, the mean ε₂, smoothed, has a peak of 2.4 at 11.5 eV."]}, "run_times": {"this_property": ["HSE06 single point with band energies (30 atoms, 3×3×3 k-mesh, bands at 8 k-points): 51 s on 16 vCPUs (AMD EPYC).", "r²SCAN single point with independent-particle optics, 2 runs (30 atoms, 54 k-points): 36 s (1 k-point for the optics, 53 empty bands) and 14 min (81 empty bands) on 4 vCPUs (AMD EPYC).", "Together these used 72 vCPU-minutes."]}}